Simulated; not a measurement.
{"formula": "MgB4O7", "space_group": "Cmcm", "property": "elastic stiffness", "method": {"name": "r²SCAN, from the stresses under strains of about 1% with the atoms relaxed, at 0 K", "program": "dft", "known_error": "In our tests of r²SCAN on semiconductors and insulators without moments, the bulk modulus was typically 6% from the measured one (167 crystals), and the shear modulus 4%, mostly too high (57)."}, "notes": ["The constants are the independent ones, in Voigt's notation, with x along a and y in the plane of a and b.", "The first three moduli are a polycrystal's, as Hill's means of Reuss's and Voigt's bounds, and they give the sound speeds and the Debye temperature. The hydrostatic bulk modulus is a single crystal's, in the limit of zero pressure. The minimum conductivity is Cahill's estimate of what vibrations alone would carry in the same solid fully disordered, at high temperature, and isn't the crystal's.", "An elastically stable crystal can still have unstable vibrations.", "The remaining notes are on the crystal's structure and ground state.", "The gap in r²SCAN is typically 20 to 30% too narrow, by our tests."], "values": {"bulk_modulus_GPa": 221, "shear_modulus_GPa": 138, "young_modulus_GPa": 342, "poisson_ratio": 0.24, "elastically_stable": true, "elastic_constants_GPa": {"C11": 454, "C12": 150, "C13": 114, "C22": 353, "C23": 114, "C33": 439, "C44": 161, "C55": 141, "C66": 108}, "density_g_per_cm3": 3.29, "hydrostatic_bulk_modulus_GPa": 220, "bulk_modulus_bounds_GPa": [220, 222], "shear_modulus_bounds_GPa": [136, 140], "universal_anisotropy_index": 0.16, "bulk_over_shear_modulus": 1.61, "young_moduli_along_x_y_z_GPa": [379, 290, 391], "linear_compressibilities_along_x_y_z_per_TPa": [1.22, 1.83, 1.49], "longitudinal_sound_speed_km_per_s": 11.1, "transverse_sound_speed_km_per_s": 6.47, "mean_sound_speed_km_per_s": 7.17, "debye_temperature_K": 1089, "minimum_lattice_thermal_conductivity_W_per_m_K": 3.5}, "structure": {"cell": {"a": 10.817, "b": 6.512, "c": 5.138}, "sites": [["Mg", "4c", 0, 0.2305, 0.25], ["B", "8e", 0.2968, 0, 0], ["B", "8g", 0.1174, 0.8045, 0.25], ["O", "4c", 0, 0.9181, 0.25], ["O", "8g", 0.219, 0.9761, 0.25], ["O", "16h", 0.1282, 0.3181, 0.5202]], "relaxed_in": "r²SCAN", "starting_structure": "a calculated one from the Alexandria database"}, "ground_state": {"method": "r²SCAN", "program": "dft", "energy_above_hull_meV_per_atom": 21, "magnetic_order": "none"}, "notes_on_the_results": {"notes": ["The remaining notes are on the crystal's structure and ground state.", "The crystal lies 21 meV per atom above another structure of this formula, one from the Materials Project in space group Pbca."]}, "run_times": {"this_property": ["r²SCAN relaxation in a fixed cell for the elastic constants, 7 runs (24 atoms, 96 k-points): from 6 s (1 step) to 17 s (6 steps) on 16 vCPUs (AMD EPYC), summing to 89 s."]}}